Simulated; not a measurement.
{"formula": "Ca2MgWO6", "space_group": "P2_1/c", "property": "Seebeck coefficient against doping and temperature", "of": {"carriers": "holes"}, "method": {"name": "Boltzmann equation at a constant relaxation time, on r²SCAN's bands with spin–orbit coupling", "program": "The DFT code and BoltzTraP2 26.3.1"}, "notes": ["BoltzTraP2 interpolated the bands from 87 k-points that symmetry leaves distinct, and misses further points near the edges by about 5 meV.", "Each mass is that of one parabolic band with as many holes and the same conductivity or Seebeck coefficient.", "The values without an axis are for grains of all orientations side by side. In so low a symmetry the axes are the conductivity's principal ones, which are found anew at each doping and temperature.", "While one sign of carrier conducts, the coefficient depends on how the relaxation time changes with energy, and not on its length. The second set of values has scattering in proportion to the density of states, which in doped crystals missed measurements by more, nearly always falling short, and sometimes had the wrong sign.", "Doping only moves the Fermi level in the static crystal's bands, which is crude at 10²¹ per cm³. Phonon drag and polarons are left out, and whether the crystal can be so doped or so heated isn't calculated.", "The remaining notes are on the crystal's structure and ground state.", "In a wide-gap oxide of Ti, V, Nb, Ta, Mo or W, the gap in r²SCAN is typically 0 to 15% below the measured edge of absorption, by our tests."], "caution": "Some of these results are doubtful; see the notes after them.", "values": {"net_doping_per_cm3": [1e+18, 1e+19, 1e+20, 1e+21], "seebeck_coefficient_microvolt_per_K": {"300 K": [796, 598, 401, 211], "600 K": [888, 690, 492, 296], "900 K": [942, 744, 546, 350]}, "seebeck_coefficient_with_scattering_by_density_of_states_microvolt_per_K": {"300 K": [694, 496, 300, 120], "600 K": [830, 632, 434, 244], "900 K": [906, 708, 510, 317]}, "seebeck_coefficient_by_axis_microvolt_per_K": {"best conducting": {"300 K": [779, 581, 383, 190], "600 K": [857, 659, 461, 264], "900 K": [912, 714, 516, 319]}, "second": {"300 K": [816, 617, 420, 233], "600 K": [940, 742, 544, 349], "900 K": [984, 786, 588, 390]}, "third": {"300 K": [831, 633, 437, 250], "600 K": [894, 696, 497, 300], "900 K": [939, 742, 543, 346]}}, "conductivity_over_relaxation_time_1e18_per_ohm_m_s": {"300 K": [0.0022, 0.022, 0.22, 1.9], "600 K": [0.0013, 0.013, 0.13, 1.2], "900 K": [0.0011, 0.011, 0.11, 1.1]}, "conductivity_over_relaxation_time_by_axis_1e18_per_ohm_m_s": {"best conducting": {"300 K": [0.004, 0.04, 0.39, 3.4], "600 K": [0.0019, 0.019, 0.19, 1.8], "900 K": [0.0014, 0.014, 0.14, 1.3]}, "second": {"300 K": [0.0014, 0.014, 0.14, 1.3], "600 K": [0.001, 0.01, 0.1, 0.99], "900 K": [0.0011, 0.011, 0.11, 1.1]}, "third": {"300 K": [0.0012, 0.012, 0.12, 1.1], "600 K": [0.00093, 0.0093, 0.092, 0.89], "900 K": [0.00078, 0.0078, 0.078, 0.77]}}, "fermi_level_below_the_valence_band_top_eV": {"300 K": [-0.18, -0.12, -0.06, 0.0], "600 K": [-0.43, -0.31, -0.19, -0.07], "900 K": [-0.69, -0.51, -0.33, -0.15]}, "conductivity_mass_in_electron_masses": {"300 K": [13, 13, 13, 15], "600 K": [22, 22, 22, 23], "900 K": [26, 26, 26, 27]}, "seebeck_mass_in_electron_masses": {"300 K": [10, 10, 10, 11], "600 K": [11, 11, 11, 11], "900 K": [11, 11, 11, 11]}, "highest_power_factor_over_relaxation_time_1e10_W_per_m_K2_s": {"300 K": 8.5, "600 K": 11, "900 K": 13}, "doping_at_that_power_factor_per_cm3": {"300 K": 1e+21, "600 K": 1e+21, "900 K": 1e+21}, "seebeck_coefficient_at_that_power_factor_microvolt_per_K": {"300 K": 211, "600 K": 296, "900 K": 350}, "gap_of_these_bands_eV": 3.74}, "structure": {"cell": {"a": 5.402, "b": 5.556, "c": 9.396, "beta": 124.95}, "sites": [["Ca", "4e", 0.2362, 0.0509, 0.7478], ["Mg", "2a", 0, 0, 0], ["W", "2d", 0.5, 0, 0.5], ["O", "4e", 0.17, 0.1953, 0.4563], ["O", "4e", 0.2589, 0.7162, 0.4509], ["O", "4e", 0.3483, 0.0276, 0.2595]], "relaxed_in": "r²SCAN", "starting_structure": "a measured one from the Crystallography Open Database"}, "ground_state": {"method": "r²SCAN", "program": "dft", "energy_above_hull_meV_per_atom": 0, "magnetic_order": "none"}, "notes_on_the_results": {"notes": ["The holes are so heavy that they may hop rather than move in bands, which the calculation assumes.", "The bands have a gap of 3.74 eV, against a gap of 3.83 eV without spin–orbit coupling.", "Within 0.3 eV of their top, the valence bands have maxima at a point near k = (0.39, 0, −0.51) (2 valleys), at the zone-boundary point k = (0.5, 0.5, −0.5) (one valley, 0.05 eV lower), at the zone-boundary point k = (0, 0.5, 0) (one valley, 0.05 eV lower), at a point near k = (0.14, 0, 0.19) (2 valleys, 0.07 eV lower) and further off at other points. Here k is in the reciprocal axes of the conventional cell. Valleys with a barrier of under 15 meV between them count as one.", "The highest power factor is sought among the dopings of 10¹⁷ to 10²¹ per cm³ that give the coefficient the carriers' own sign, and leave the Fermi level within 0.5 eV of the gap. At 300, 600 and 900 K it is still rising at one of those limits."], "on_the_method": {"known_error": "In our only tests with gaps over 1 eV in r²SCAN, on three oxides and TiCoSb, whose gaps reach 2.2 eV, it fell short of all 14 measured coefficients, typically by a third."}}, "run_times": {"this_property": ["r²SCAN+SOC single point with band energies, 3 runs (20 atoms, 36 k-points): from 30 s (bands at 57 k-points) to 37 s (bands at 65 k-points) on 16 vCPUs (AMD EPYC), summing to 1.7 min.", "BoltzTraP2, band interpolation and Boltzmann transport (20 atoms, 21 bands, 87 irreducible k-points): 7 s on 4 vCPUs (AMD EPYC).", "BoltzTraP2, band interpolation and search for valleys (20 atoms, 21 bands, 87 irreducible k-points): 3 s on 4 vCPUs (AMD EPYC).", "Together these used 28 vCPU-minutes."]}}